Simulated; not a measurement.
{"formula": "La6NiZn5", "space_group": "Immm", "property": "relaxed structure and formation energy", "method": {"name": "r²SCAN", "program": "dft", "known_error": "On alloys and other crystals with few anions or none in our tests, it missed measured formation enthalpies by 0.05 eV per atom and volumes by 1.5% on average. Its competing phases and elements may have used any of our builds. Put on one zero, their energies agreed within 0.13 meV per atom in nine of ten, but about one magnetic run in fifty ended in another state."}, "notes": ["A learned potential took the relaxation's first steps, and DFT finished it. No distortion of lower symmetry was looked for, except any that an order of spins or orbitals brings, so the crystal may be unstable against one.", "The hull is built from a list of measured and predicted phases of these elements, in the same method. Most of those were relaxed by a learned potential and then loosely by DFT, which in a few left the potential's cell as it was.", "In our tests the cohesive energies of 22 transition metals missed by 0.4 eV per atom on average, and a compound carries its elements' errors in proportion.", "The states at the Fermi level are averaged over about 0.1 eV.", "A label such as La1 counts that element's sites, in the structure's order.", "The formation energy is relative to double hcp La, ferromagnetic fcc Ni and hcp Zn.", "Our list of phases has no other structure of this formula, so none was compared."], "structure": {"cell": {"a": 5.249, "b": 7.432, "c": 15.748}, "sites": [["La", "4g", 0, 0.2339, 0], ["La", "8l", 0, 0.2612, 0.3412], ["Ni", "2b", 0, 0.5, 0.5], ["Zn", "2c", 0.5, 0.5, 0], ["Zn", "4i", 0, 0, 0.1829], ["Zn", "4j", 0.5, 0, 0.3294]], "relaxed_in": "r²SCAN", "before_relaxation": {"source": "a calculated one from the Alexandria database", "space_group": "Immm", "cell": {"a": 5.266, "b": 7.471, "c": 15.797}, "sites": [["La", "4g", 0, 0.2351, 0], ["La", "8l", 0, 0.2602, 0.3404], ["Ni", "2b", 0, 0.5, 0.5], ["Zn", "2c", 0.5, 0.5, 0], ["Zn", "4i", 0, 0, 0.1811], ["Zn", "4j", 0.5, 0, 0.3309]]}}, "values": {"formation_energy_eV_per_atom": -0.3, "energy_above_hull_meV_per_atom": 20, "cohesive_energy_eV_per_atom": 3.27, "band_gap_eV": 0.0, "states_at_fermi_level_per_eV_per_atom": 0.69, "unenhanced_sommerfeld_coefficient_mJ_per_K2_per_mol_of_atoms": 1.63, "density_g_per_cm3": 6.59, "volume_Å3_per_atom": 25.6, "magnetic_order": "none", "dimensions_of_bonding": 3, "is_polar": false, "nearest_neighbours_Å": {"La–Ni": 3.07, "La–Zn": 3.16}, "neighbours": {"La1": "2 Ni at 3.15 Å, 6 Zn (2 at 3.29, 2 at 3.34 and 2 at 3.36 Å) and 6 La (1 at 3.48, 4 at 3.63 and 1 at 3.96 Å)", "La2": "1 Ni at 3.07 Å, 7 Zn at 3.16 to 3.27 Å and 6 La at 3.55 to 3.89 Å", "Ni": "8 La (4 at 3.07 and 4 at 3.15 Å) [cube]", "Zn1": "8 La (4 at 3.17 and 4 at 3.29 Å)", "Zn2": "8 La (2 at 3.16, 4 at 3.19 and 2 at 3.36 Å)", "Zn3": "8 La (2 at 3.22, 4 at 3.27 and 2 at 3.34 Å)"}, "shortest_distances_of_other_pairs_Å": {"Zn–Zn": 3.49, "Ni–Zn": 3.72}, "lowest_mixture_of_other_formulas": [{"formula": "LaZn", "space_group": "Pm-3m", "share_of_atoms": 0.561, "formation_energy_eV_per_atom": -0.329, "structure_is_from": "the Materials Project"}, {"formula": "La11Ni4Zn9", "space_group": "Cmmm", "share_of_atoms": 0.364, "formation_energy_eV_per_atom": -0.332, "structure_is_from": "Alexandria"}, {"formula": "La7Ni3", "space_group": "P6_3mc", "share_of_atoms": 0.076, "formation_energy_eV_per_atom": -0.2, "structure_is_from": "the Materials Project"}], "energy_above_that_mixture_meV_per_atom": 20}, "notes_on_the_results": {"notes": ["The relaxed crystal is itself among the listed phases, one from Alexandria.", "No lower state came from starting with parallel spins."]}, "run_times": {"relaxation_and_ground_state": ["The learned potential PET-OMat, first guess at the structure, which DFT may not use (12 atoms): 10 s on 4 vCPUs (AMD EPYC).", "r²SCAN single point, 4 runs (12 atoms): from 12 s (120 k-points, light settings) to 45 s (120 k-points, spin-polarised, light settings) on 4 vCPUs, summing to 2.0 min.", "r²SCAN single point (12 atoms, 320 k-points): 14 s on 16 vCPUs (AMD EPYC).", "r²SCAN relaxation (12 atoms, 135 k-points, 5 steps): 19 s on 16 vCPUs (AMD EPYC).", "r²SCAN single point with band energies (12 atoms, 144 k-points, bands at 136 k-points): 27 s on 16 vCPUs (AMD EPYC).", "Together these used 25 vCPU-minutes."]}}